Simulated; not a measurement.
{"formula": "CoCu7", "space_group": "Fm-3m", "property": "magnetic ground state among collinear orders", "method": {"name": "r²SCAN", "program": "dft", "known_error": "On metals of V to Ni other than oxides and halides in our tests, it told rightly whether a magnet has a net moment or is an antiferromagnet in 82 of 96, made strong magnets' net moments 14% too large on average, and gave moments to 13 of 22 that have no magnetic order. Its competing phases and elements may have used any of our builds. Put on one zero, their energies agreed within 0.13 meV per atom in nine of ten, but about one magnetic run in fifty ended in another state."}, "notes": ["The moments are spins alone, and a site's is that within a sphere whose radius is about 0.4 of its atom's shortest bond.", "r²SCAN puts the magnetic metals Cr, Fe and Co too low in energy beside many of their compounds, so one that has been made can seem unstable, most of all where that element is among its competing phases.", "Plain r²SCAN's moments in the antiferromagnetic metals that we tested were about right where the measured ones are large, but 1 to 2 μB too high where those are about 2 μB or less. Plain r²SCAN also gives moments, small or large, to many metals that have no magnetic order."], "caution": "Some of these results are doubtful; see the notes after them.", "structure": {"cell": {"a": 7.167}, "sites": [["Co", "4a", 0, 0, 0], ["Cu", "4b", 0.5, 0.5, 0.5], ["Cu", "24d", 0, 0.25, 0.25]], "relaxed_in": "r²SCAN", "starting_structure": "a calculated one from the Alexandria database"}, "values": {"magnetic_order": "antiferromagnetic", "kind_of_order_is_decided_in_this_method": true, "net_moment_μB_per_formula_unit": 0.0, "site_moments_μB": {"Co": [1.85, -1.85]}, "list_of_orders": [{"order": "spins opposed in 2/3 of the Co–Co pairs at 5.07 Å and 1/3 at 7.17 Å", "energy_meV_per_magnetic_atom": -19.9}, {"order": "the ground state's order (spins opposed in 2/3 of the Co–Co pairs at 5.07 Å and none at 7.17 Å)", "energy_meV_per_magnetic_atom": -18.3}, {"order": "spins opposed in half of the Co–Co pairs at 5.07 Å and all at 7.17 Å", "energy_meV_per_magnetic_atom": -6.5}, {"order": "parallel spins", "energy_meV_per_magnetic_atom": 0}]}, "ground_state": {"method": "r²SCAN", "program": "dft", "energy_above_hull_meV_per_atom": 66}, "notes_on_the_results": {"notes": ["By their coarse meshes of k-points, the list's energies can be several meV off.", "Spins are opposed in 2/3 of the Co–Co pairs at 5.07 Å and in none at 7.17 Å. The spins form alternating (100) layers, 3.6 Å apart.", "This is the lowest state found from five collinear starts. The list's distances and energies, per Co, are from rougher runs with fewer k-points, on the structure relaxed from parallel spins. With the full k-points, and relaxed only where that promised a gain, this state lies 15.8 meV per Co below parallel spins. Relaxing this order promised next to no gain, so its structure is the one to which the parallel start relaxed. The order that is lowest in the list ends 2.7 meV per Co above this one. The list leaves out the state without moments, which lies at +578."]}}